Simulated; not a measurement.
{"formula": "NbSi", "space_group": "Pnma", "property": "Bader charges", "method": {"name": "r²SCAN, with Bader's analysis of the density", "program": "our DFT code", "known_error": "In our tests on over 100 crystals, our DFT code's and VASP's mean charges of an element differed by 0.01 e in the median, and by about 0.3 e at most, in perchlorates, where our DFT code's match a calculation with all the electrons."}, "notes": ["A Bader charge is not an oxidation state: in a salt it's usually smaller, and in an alloy it also counts how the atoms share the space.", "Our own script averages the atoms' charges, and gives any maximum of the density on a bond between two like atoms of a non-metal or metalloid to those atoms.", "Electrons between the atoms, as in an electride, count as an atom's unless the density has a maximum there."], "structure": {"cell": {"a": 6.513, "b": 3.757, "c": 5.023}, "sites": [["Nb", "4c", 0.1782, 0.25, 0.1281], ["Si", "4c", 0.0435, 0.25, 0.6393]], "relaxed_in": "r²SCAN", "starting_structure": "a calculated one from the Open Quantum Materials Database"}, "values": {"mean_charges_e": {"Nb": 0.93, "Si": -0.93}, "mean_basin_volumes_Å3": {"Nb": 14.6, "Si": 16.1}}, "ground_state": {"method": "r²SCAN", "program": "our DFT code", "energy_above_hull_meV_per_atom": 60, "magnetic_order": "none"}, "notes_on_the_results": {"notes": ["The remaining notes are on the crystal's structure and ground state.", "Another structure of this formula, one from Alexandria in space group Cmcm, lies 19 meV per atom below the crystal."]}, "run_times": {"this_property": ["Our DFT code, r²SCAN single point with Bader charges (8 atoms, 756 k-points): 22 s on 4 vCPUs (AMD EPYC)."]}}